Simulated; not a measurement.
{"material": "amorphous SiO₂/largely crystalline HfO₂ with an oxide layer of 75% Ge and 25% Ba", "family": "dipole layers between amorphous silica and largely crystalline hafnia", "design": {"dopant": "Ba", "codopant": "Ge", "share": 75}, "added_cations_1e14_per_cm2": {"Ba": 1.81, "Ge": 5.44}, "method": "Learned potentials made this structure. NEP89 quenched the two films, and PET-MAD relaxed them, and then, with every mass set to 25 u, melted the middle of the stack at 5000 K, held it at 3200 K for 4.5 ps, cooled it to 1400 K in 9 ps and then to 100 K, and relaxed it. r²SCAN at 500 eV (PAW, Γ point, dipole correction) then relaxed it for up to 12 steps, towards 0.12 eV/Å. Atoms tagged 0 stayed where the potentials put them, and those tagged 2 moved as one body. The undoped stacks' and crystalline oxides' values were calculated beforehand in the DFT code, with the same PAW files. A threshold shift is the vacuum step of a blank, which is the same stack with a layer of HfO₂, less this stack's.", "check_against_measurements": "This method missed its check: for six elements, differences between mean shifts were 0.32 V off, where 0.25 was allowed and predicting no change gives 0.44. That supports a large change's direction, and not its size. The other quantities are unchecked. No measured shift was compared for Ba. No measured shift was compared for Ge.", "limits": "There is no silicon channel, gate metal or fixed charge, and the layer was put at the interface by hand. The potentials have no explicit long-range electrostatics. PET-MAD's energies favour large dipoles more than r²SCAN's do, so it probably exaggerates differences between layers. The slab's free faces can set its gap. The melt's height is fixed by an assumed volume for each oxide, which the added thickness mostly repeats.", "note": "This is one small glass. Its step scatters from glass to glass by 0.6 to 1.2 V, depending on the layer, so only the mean of many is a prediction. A state's shares are as the DFT code divides it among the atoms, and another division would give other shares.", "zero_of_the_shifts": "The blank only adds HfO₂ to HfO₂, which should shift nothing, yet its vacuum step lies 0.26 ± 0.05 V from that of the stack with no layer, for an unknown cause. So the zero of these shifts is unsure by about that much, and those from the blank were mostly more negative than the measured ones.", "threshold_shift_of_all_cells_V": {"mean": -0.513, "standard_error": 0.077, "cells": 126, "mean_from_the_stack_with_no_layer": -0.243}, "r2SCAN": {"vacuum_step_hafnia_less_silica_eV": -1.4, "slab_gap_eV": 4.257, "highest_filled_state_shares": {"O": 0.95, "Si": 0.0, "Hf": 0.04, "Ge": 0.0, "Ba": 0.0}, "lowest_empty_state_shares": {"O": 0.64, "Si": 0.01, "Hf": 0.09, "Ge": 0.21, "Ba": 0.04}, "threshold_shift_V": -0.17, "largest_force_left_eV_per_angstrom": 0.183, "dopants": {"Ba": {"effective_coordination_number": 5.72, "oxygen_bond_angstrom": 2.773, "share_of_its_oxygens_on_Si": 0.36, "share_of_its_oxygens_on_Hf": 0.71}, "Ge": {"effective_coordination_number": 4.06, "oxygen_bond_angstrom": 1.769, "share_of_its_oxygens_on_Si": 0.41, "share_of_its_oxygens_on_Hf": 0.5}}, "Si_O_Si_bridges": 42, "oxygens_on_one_Si": 12, "O_O_bonds": 0}, "structure_from_the_learned_potentials": {"cell_angstrom": [10.5, 10.5, 29.0], "elements": "O Si Si O O Si Si O O Si O O O O O O Si Si O O O O O Si O O O O O Si O O Si Si Si O O O O O Si O Si O O Si O Si O O O O O O Si Si Si O Si O Si O O O O O Si Si Si O O O O O O O Hf O O Hf Hf O Hf O Hf O O Hf O O O Hf O O Hf O Hf O O Hf O O O O Hf O O O Hf Hf O O O Hf O Hf O Hf O O O Hf O Hf O Hf O O O Hf O O Hf O O Hf O Hf O O O Hf O O Ge O O O Ba O O Ba O O O O Ge Ge O Ge O Ge O O Ge O", "tags": "0111011010010010000011001111000001011000110100110100011000110100110110001221211212112121121222211112112222122112222121112112211212111221221121221111111111111111111111", "positions_angstrom": [[3.617, 1.126, 7.189], [7.695, 3.026, 10.407], [10.346, 6.759, 13.076], [6.705, 8.533, 12.283], [2.63, 7.328, 5.362], [6.173, 5.003, 11.766], [1.018, 4.813, 11.41], [6.095, 4.151, 5.599], [6.807, 6.026, 12.856], [1.507, 3.139, 5.985], [9.418, 0.23, 5.816], [2.042, 8.117, 9.922], [2.141, 4.634, 5.746], [0.182, 6.115, 5.808], [6.163, 2.819, 9.906], [10.441, 2.784, 5.653], [6.279, 2.517, 5.79], [1.749, 6.162, 6.138], [7.219, 9.412, 6.668], [8.988, 1.961, 7.739], [3.608, 2.421, 13.22], [8.414, 1.576, 10.202], [2.459, 2.173, 5.088], [8.832, 9.543, 6.769], [4.79, 4.497, 12.358], [5.876, 5.947, 10.424], [8.441, 6.68, 10.852], [0.008, 5.153, 12.684], [9.32, 8.074, 6.372], [2.61, 7.685, 8.458], [4.846, 8.746, 6.129], [6.202, 2.205, 7.388], [6.778, 5.261, 6.59], [7.68, 7.265, 12.218], [9.443, 6.507, 6.744], [0.327, 1.022, 9.672], [2.022, 0.622, 12.01], [1.699, 2.822, 7.58], [9.465, 6.393, 8.376], [7.808, 2.2, 5.338], [2.054, 7.459, 11.42], [4.596, 8.202, 10.89], [3.26, 8.761, 5.906], [8.523, 4.195, 9.653], [5.09, 1.649, 5.073], [9.194, 1.832, 6.114], [2.947, 1.689, 9.699], [3.22, 0.826, 13.119], [9.324, 9.931, 8.267], [7.302, 3.79, 11.801], [3.969, 6.852, 8.772], [2.619, 8.9, 7.383], [6.53, 4.688, 8.089], [4.484, 10.363, 12.779], [4.06, 3.911, 13.668], [3.077, 2.262, 8.216], [6.088, 8.315, 7.035], [6.265, 6.781, 6.545], [9.199, 5.669, 9.777], [0.212, 5.288, 10.128], [3.602, 1.123, 5.558], [2.3, 5.815, 11.404], [8.343, 5.433, 6.245], [1.749, 6.509, 7.746], [10.269, 9.52, 16.614], [8.866, 7.361, 13.341], [5.746, 3.326, 8.466], [9.369, 0.957, 8.977], [5.207, 7.306, 9.714], [5.972, 8.356, 8.668], [3.092, 10.142, 5.055], [4.138, 3.494, 8.316], [5.215, 2.791, 17.934], [0.36, 7.904, 21.921], [0.409, 9.655, 23.876], [8.12, 1.244, 17.181], [1.775, 9.653, 22.401], [2.911, 7.999, 12.695], [7.7, 9.853, 15.559], [7.023, 2.646, 22.42], [0.153, 8.038, 19.876], [5.612, 0.901, 21.931], [0.227, 4.345, 19.83], [1.378, 4.258, 18.213], [9.615, 4.398, 23.512], [3.992, 7.61, 18.955], [8.467, 9.651, 23.941], [0.324, 7.547, 16.381], [5.546, 1.196, 15.619], [8.135, 4.396, 22.133], [9.66, 9.693, 19.521], [7.023, 6.148, 22.419], [3.21, 9.651, 23.936], [8.469, 6.151, 23.941], [1.774, 2.652, 22.398], [5.885, 10.192, 18.049], [3.093, 9.523, 18.993], [4.79, 7.79, 14.195], [9.581, 2.726, 19.636], [7.027, 9.648, 22.415], [1.553, 9.636, 20.299], [3.869, 4.577, 19.086], [5.653, 2.647, 23.892], [5.608, 4.396, 21.933], [1.773, 6.153, 22.401], [2.889, 7.904, 22.117], [6.977, 9.689, 20.359], [8.138, 7.898, 22.128], [9.613, 7.9, 23.511], [5.858, 4.312, 19.529], [7.106, 7.651, 18.184], [5.609, 7.892, 21.932], [8.468, 2.646, 23.945], [9.616, 0.9, 23.51], [5.654, 6.145, 23.892], [2.826, 2.701, 18.564], [0.358, 4.402, 21.92], [5.682, 0.762, 19.81], [2.995, 2.594, 16.485], [1.355, 7.926, 18.236], [0.411, 2.653, 23.877], [1.686, 0.043, 16.157], [9.481, 6.213, 19.486], [4.356, 4.401, 23.513], [5.653, 9.649, 23.882], [2.779, 6.131, 18.201], [6.533, 6.134, 20.288], [2.892, 0.901, 22.115], [1.654, 6.053, 16.499], [4.357, 7.9, 23.513], [5.1, 3.819, 14.968], [6.567, 2.596, 20.261], [0.06, 0.996, 19.756], [2.888, 4.405, 22.117], [0.409, 6.151, 23.878], [5.867, 8.064, 19.784], [0.363, 0.906, 21.919], [4.358, 0.9, 23.512], [1.237, 1.14, 18.126], [1.587, 2.709, 20.288], [8.14, 0.899, 22.125], [2.986, 6.963, 14.875], [3.211, 2.652, 23.928], [3.211, 6.154, 23.933], [8.159, 6.267, 18.294], [0.504, 7.653, 11.917], [10.406, 1.285, 15.409], [7.173, 4.839, 18.068], [0.799, 3.807, 15.374], [4.545, 9.584, 20.307], [0.585, 6.78, 14.485], [6.533, 6.695, 15.603], [9.133, 6.486, 16.795], [1.515, 6.155, 20.21], [3.275, 10.14, 17.183], [2.533, 0.559, 14.522], [1.556, 1.651, 10.717], [4.758, 2.629, 16.242], [1.936, 8.588, 15.541], [6.65, 0.324, 16.651], [3.723, 1.158, 19.423], [9.163, 0.298, 16.095], [4.05, 6.465, 16.503], [2.894, 4.947, 14.122], [4.802, 8.627, 12.607], [1.277, 3.229, 11.444]]}, "structure_after_r2SCAN": {"cell_angstrom": [10.5, 10.5, 29.0], "elements": "O Si Si O O Si Si O O Si O O O O O O Si Si O O O O O Si O O O O O Si O O Si Si Si O O O O O Si O Si O O Si O Si O O O O O O Si Si Si O Si O Si O O O O O Si Si Si O O O O O O O Hf O O Hf Hf O Hf O Hf O O Hf O O O Hf O O Hf O Hf O O Hf O O O O Hf O O O Hf Hf O O O Hf O Hf O Hf O O O Hf O Hf O Hf O O O Hf O O Hf O O Hf O Hf O O O Hf O O Ge O O O Ba O O Ba O O O O Ge Ge O Ge O Ge O O Ge O", "tags": "0111011010010010000011001111000001011000110100110100011000110100110110001221211212112121121222211112112222122112222121112112211212111221221121221111111111111111111111", "positions_angstrom": [[3.617, 1.126, 7.189], [7.738, 3.036, 10.387], [10.522, 6.8, 13.213], [6.897, 8.575, 12.241], [2.63, 7.328, 5.362], [6.271, 5.038, 11.736], [1.1, 4.832, 11.453], [6.095, 4.151, 5.599], [6.877, 6.072, 12.826], [1.507, 3.139, 5.985], [9.418, 0.23, 5.816], [2.104, 8.105, 9.959], [2.141, 4.634, 5.746], [0.182, 6.115, 5.808], [6.198, 2.836, 9.901], [10.441, 2.784, 5.653], [6.279, 2.517, 5.79], [1.749, 6.162, 6.138], [7.219, 9.412, 6.668], [8.988, 1.961, 7.739], [3.663, 2.43, 13.118], [8.431, 1.573, 10.2], [2.459, 2.173, 5.088], [8.832, 9.543, 6.769], [4.889, 4.492, 12.289], [5.963, 5.93, 10.365], [8.54, 6.674, 10.854], [0.199, 5.2, 12.799], [9.32, 8.074, 6.372], [2.61, 7.685, 8.458], [4.846, 8.746, 6.129], [6.202, 2.205, 7.388], [6.778, 5.261, 6.59], [7.819, 7.265, 12.219], [9.443, 6.507, 6.744], [0.339, 1.017, 9.704], [2.081, 0.625, 12.053], [1.699, 2.822, 7.58], [9.465, 6.393, 8.376], [7.808, 2.2, 5.338], [2.206, 7.46, 11.474], [4.709, 8.152, 10.891], [3.26, 8.761, 5.906], [8.582, 4.183, 9.61], [5.09, 1.649, 5.073], [9.194, 1.832, 6.114], [2.948, 1.678, 9.695], [3.425, 0.809, 12.998], [9.324, 9.931, 8.267], [7.399, 3.825, 11.776], [3.969, 6.852, 8.772], [2.619, 8.9, 7.383], [6.53, 4.688, 8.089], [4.686, 10.423, 12.475], [4.212, 3.872, 13.605], [3.077, 2.262, 8.216], [6.088, 8.315, 7.035], [6.265, 6.781, 6.545], [9.257, 5.653, 9.776], [0.258, 5.304, 10.19], [3.602, 1.123, 5.558], [2.398, 5.809, 11.404], [8.343, 5.433, 6.245], [1.749, 6.509, 7.746], [10.94, 9.624, 16.81], [8.99, 7.329, 13.371], [5.746, 3.326, 8.466], [9.385, 0.956, 8.982], [5.245, 7.269, 9.685], [5.972, 8.356, 8.668], [3.092, 10.142, 5.055], [4.138, 3.494, 8.316], [5.608, 2.928, 17.793], [1.063, 7.793, 22.108], [1.112, 9.544, 24.062], [8.863, 1.548, 17.088], [2.478, 9.543, 22.588], [3.138, 7.951, 12.729], [8.411, 10.004, 15.689], [7.726, 2.536, 22.606], [0.849, 7.887, 20.06], [6.315, 0.791, 22.118], [0.977, 4.216, 19.987], [2.064, 4.171, 18.302], [10.318, 4.287, 23.698], [4.598, 7.6, 19.048], [9.17, 9.54, 24.128], [0.862, 7.601, 16.546], [6.209, 1.247, 15.593], [8.838, 4.286, 22.319], [10.347, 9.574, 19.726], [7.726, 6.037, 22.606], [3.913, 9.541, 24.122], [9.172, 6.04, 24.128], [2.477, 2.542, 22.585], [6.763, 10.42, 18.132], [3.725, 9.648, 19.083], [5.102, 7.945, 14.187], [10.374, 2.556, 19.788], [7.73, 9.538, 22.601], [2.249, 9.514, 20.502], [4.532, 4.616, 19.226], [6.356, 2.536, 24.078], [6.311, 4.286, 22.12], [2.476, 6.043, 22.587], [3.592, 7.793, 22.304], [7.622, 9.52, 20.53], [8.841, 7.788, 22.314], [10.316, 7.789, 23.698], [6.499, 4.266, 19.693], [7.632, 7.544, 18.385], [6.312, 7.782, 22.119], [9.171, 2.536, 24.131], [10.318, 0.789, 23.696], [6.357, 6.034, 24.078], [3.544, 2.675, 18.639], [1.061, 4.291, 22.106], [6.428, 0.644, 19.999], [3.435, 2.218, 16.542], [1.966, 7.846, 18.374], [1.114, 2.542, 24.063], [2.446, 0.057, 16.243], [10.126, 6.14, 19.588], [5.059, 4.29, 23.7], [6.356, 9.538, 24.069], [3.444, 6.147, 18.22], [7.174, 6.022, 20.492], [3.595, 0.79, 22.302], [2.162, 6.067, 16.564], [5.06, 7.789, 23.7], [5.292, 3.673, 14.831], [7.202, 2.52, 20.38], [0.813, 0.806, 19.972], [3.591, 4.295, 22.304], [1.112, 6.04, 24.064], [6.426, 7.927, 20.0], [1.066, 0.796, 22.106], [5.061, 0.789, 23.698], [2.11, 0.838, 18.416], [2.374, 2.667, 20.442], [8.843, 0.788, 22.311], [3.442, 6.951, 14.911], [3.914, 2.541, 24.114], [3.914, 6.043, 24.119], [8.766, 6.202, 18.416], [0.686, 7.689, 12.052], [11.196, 1.339, 15.518], [7.864, 4.718, 18.294], [1.067, 3.949, 15.528], [5.192, 9.534, 20.401], [0.722, 6.876, 14.638], [7.054, 7.451, 15.736], [9.642, 6.532, 16.908], [2.138, 6.058, 20.395], [4.041, 9.93, 17.192], [3.114, 0.348, 14.479], [1.582, 1.644, 10.749], [5.159, 2.533, 16.15], [2.436, 8.542, 15.615], [7.383, 0.612, 16.705], [4.515, 1.153, 19.493], [9.91, 0.411, 16.19], [4.598, 6.493, 16.512], [3.134, 4.952, 14.166], [5.011, 8.679, 12.551], [1.308, 3.235, 11.451]]}, "run_times": ["melt and quench of 2 cells with the learned potential PET-MAD, 64 runs (166 atoms): 2,185 to 6,612 s each on 4 vCPUs (AMD EPYC, Intel Xeon).", "r²SCAN relaxation, 128 runs (166 atoms): 106 to 1,053 s each on 16 vCPUs (AMD EPYC, Intel Xeon).", "HSE06 single point, 4 runs (166 atoms): 388 to 528 s each on 16 vCPUs (AMD EPYC)."]}